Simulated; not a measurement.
{"material": "Fm-3m Th(111) on Pm-3m ScPt(111)", "family": "joints between two conductors", "design": {"substrate": "ScPt", "film": "Th", "fit": 1}, "method": "One abrupt interface between two stoichiometric slabs in vacuum, at 0 K, with the film strained to the substrate. Indices are on the axes of each space group's standard setting. Each crystal was relaxed beforehand in r²SCAN+rVV10 in VASP. The learned potential PET-MAD ranked its faces and endings, and with D3 chose the arrangement, and but for magnetic metals and some other magnets set the film's thinning and inner displacements and each slab's far face, which DFT holds as they are. r²SCAN+rVV10 in our DFT code (PAW, 480 eV, dipole correction) relaxed up to 6 Å on each side of the interface, and the same atoms of each slab alone, for up to three pairs of endings. The values are those of the pair with the highest work of separation less the cost of its two cuts, which is the potential's less what the bare slabs gain in DFT.", "check_against_measurements": {"summary": "The works were compared with published values for 30 pairs. The 6 pairs of solid elements, whose values rest on estimated surface energies, were 0.27 J/m² off (root mean square), but the 24 of a metal on a carbide, nitride or boride, mostly measured as liquid drops and then raised by 28% (the median by which the solid metals' calculated surface energies exceed their liquids' measured surface tensions), were 1.3 J/m² too high on average, and their differences hardly beat predicting none (1.15 against 1.26 J/m²). The work functions of 41 faces, nearly all of elements, were 0.31 eV off, and 0.11 eV too low on average. Works between other compounds, and the distance, are unchecked. About a fifth of the library was added after this comparison: most of its magnets, ordered alloys and semimetals, every crystal of over 24 atoms, and those with Pr, Nd or a noble gas.", "properties": {"work of separation": {"bar": "missed, with an error in a change of 1.18 J/m², against a bar of 0.45 and 1.44 for predicting no change", "least_change_taken_as_resolved": "1.45 J/m²"}, "contact potential": {"bar": "missed, with an error in a change of 0.41 eV, against a bar of 0.30 and 0.82 for predicting no change", "least_change_taken_as_resolved": "0.45 eV"}}}, "warnings": ["Nothing tests how far the two crystals would react in time, or whether this interface could be grown. Other faces, endings or oxygen contents can give very different values."], "substrate": {"formula": "ScPt", "space_group": "Pm-3m", "lattice_lengths_A": [3.282, 3.282, 3.282], "face": "(111)", "cells_in_the_ending": 1, "outer_planes_before_relaxing": "Pt, Sc at 0.9 Å, Pt at 1.9 Å, Sc at 2.8 Å", "on_the_relaxed_bare_face": "each element's outermost atom lies at a depth of 0.0 Å for Pt and 0.5 Å for Sc", "bare_work_function_eV": 4.34}, "film": {"formula": "Th", "space_group": "Fm-3m", "lattice_lengths_A": [5.022, 5.022, 5.022], "face": "(111)", "cells_in_the_ending": 1, "outer_planes_before_relaxing": "Th, Th at 2.9 Å", "note": "The lattice lengths are the unstrained crystal's, and the bare levels the strained film's.", "bare_work_function_eV": 3.59}, "fit": "7 cells of Th(111) on 4 of ScPt(111), with [3-1-2] along [10-1], in 74.6 Å² and 84 atoms; the film is strained by −1.2% and −1.2% in the plane and +0.9% along its normal", "values": {"work_of_separation_J_per_m2": 2.85, "shortest_distance_across_A": 2.77, "contact_potential_eV": -0.75}, "standard_errors": {}, "definitions": {"work_of_separation_J_per_m2": "The energy to part the interface into two relaxed slabs, with the film still strained.", "shortest_distance_across_A": "The shortest distance between an atom of the substrate and one of the film.", "contact_potential_eV": "The film's work function less the substrate's, on the bare faces that join."}, "search": ["the learned potential PET-MAD, with D3's dispersion, relaxed 32 placings of 2 pairs of endings, and has a work of separation of 3.09 J/m² for this one", "ScPt ends, before relaxing and in one cell of its face, in Pt, Sc at 0.9 Å, Pt at 1.9 Å, Sc at 2.8 Å"], "other_endings": ["in the same DFT with ScPt ending in Sc, Pt at 0.9 Å, Sc at 1.9 Å, Pt at 2.8 Å, which ranks 1.00 J/m² behind: contact potential +0.83 eV and work of separation 1.85 J/m², with a bare work function of 2.76 eV for ScPt and Th–Pt nearest across (its joined cell's furthest atom, of Pt, moved 1.27 Å; less sure, for a rearranged joined cell)"], "bonding": "shortest distance across 2.77 Å (Th–Pt, the film's atom first); contacts within 1.17 times their covalent radii and 0.7 Å of both atoms' shortest: Th–Pt 16.1 per nm² at 2.77–3.51 Å, Th–Sc 6.7 per nm² at 3.32–3.50 Å", "structure": {"cell_A": [[9.283, 0.0, 0.0], [-4.642, 8.039, 0.0], [0.0, 0.0, 35.84]], "symbols": "Sc Pt Sc Pt Sc Pt Sc Pt Sc Pt Sc Pt Sc Pt Sc Pt Sc Pt Sc Pt Sc Pt Sc Pt Sc Pt Sc Pt Sc Pt Sc Pt Sc Pt Sc Pt Sc Pt Sc Pt Sc Pt Sc Pt Sc Pt Sc Pt Sc Pt Sc Pt Sc Pt Sc Pt Th Th Th Th Th Th Th Th Th Th Th Th Th Th Th Th Th Th Th Th Th Th Th Th Th Th Th Th", "substrate_atoms": 56, "positions_from_the_learned_potential_A": [[0.0, 2.68, 6.59], [2.32, 1.34, 7.51], [-4.64, 8.04, 8.34], [0.0, 2.68, 9.28], [2.32, 1.34, 10.27], [4.64, 8.04, 11.15], [0.0, 2.68, 12.11], [2.32, 1.34, 13.06], [4.64, 8.04, 13.98], [-0.02, 2.67, 14.94], [2.33, 1.34, 15.79], [-4.63, 8.03, 16.77], [-0.15, 2.62, 17.69], [2.33, 1.33, 18.43], [-2.32, 6.7, 6.59], [-0.0, 5.36, 7.51], [-2.32, 4.02, 8.34], [-2.32, 6.7, 9.28], [0.0, 5.36, 10.27], [6.96, 4.02, 11.15], [-2.32, 6.7, 12.11], [-0.0, 5.36, 13.06], [6.95, 4.02, 13.98], [-2.31, 6.7, 14.98], [0.03, 5.36, 15.83], [-2.32, 4.07, 16.71], [-2.22, 6.66, 17.74], [0.05, 5.24, 18.57], [4.64, 2.68, 6.59], [6.96, 1.34, 7.51], [0.0, 8.04, 8.34], [4.64, 2.68, 9.28], [6.96, 1.34, 10.27], [0.0, 8.04, 11.15], [4.64, 2.68, 12.11], [6.96, 1.34, 13.06], [4.64, 0.01, 13.99], [4.63, 2.73, 15.03], [6.92, 1.34, 15.85], [4.63, 0.06, 16.79], [4.71, 2.82, 17.8], [6.91, 1.11, 18.6], [2.32, 6.7, 6.59], [4.64, 5.36, 7.51], [2.32, 4.02, 8.34], [2.32, 6.7, 9.28], [4.64, 5.36, 10.27], [2.32, 4.02, 11.15], [2.32, 6.7, 12.11], [4.64, 5.36, 13.06], [2.33, 4.03, 13.99], [2.32, 6.74, 14.97], [4.62, 5.39, 15.85], [2.3, 3.93, 16.8], [2.27, 6.62, 17.75], [4.63, 5.52, 18.56], [7.49, 2.21, 29.25], [0.21, 1.81, 26.5], [2.14, 1.46, 23.23], [1.79, 3.59, 20.18], [4.17, 1.06, 29.25], [6.18, 0.66, 26.5], [8.17, 0.31, 23.65], [7.67, 2.49, 20.92], [2.18, 6.8, 29.25], [4.19, 6.4, 26.5], [-3.2, 6.09, 23.71], [-4.24, 8.0, 20.09], [-3.79, 7.95, 29.25], [-1.78, 7.55, 26.5], [0.13, 7.25, 23.75], [4.44, 0.85, 20.36], [-1.13, 5.66, 29.25], [0.88, 5.26, 26.5], [2.78, 4.84, 23.76], [2.14, 6.73, 21.06], [1.52, 3.36, 29.25], [3.53, 2.96, 26.5], [5.49, 2.53, 23.72], [4.87, 4.36, 21.11], [4.83, 4.51, 29.25], [6.84, 4.11, 26.5], [-0.47, 3.8, 23.66], [-1.36, 5.84, 20.98]], "relaxed_positions_A": [[0.0, 2.68, 6.59], [2.32, 1.34, 7.51], [-4.64, 8.04, 8.34], [0.0, 2.68, 9.28], [2.32, 1.34, 10.27], [4.64, 8.04, 11.15], [0.0, 2.68, 12.11], [2.32, 1.34, 13.06], [4.64, 8.04, 14.01], [-0.01, 2.64, 14.98], [2.32, 1.33, 15.81], [-4.64, 8.04, 16.81], [-0.13, 2.62, 17.79], [2.33, 1.35, 18.42], [-2.32, 6.7, 6.59], [-0.0, 5.36, 7.51], [-2.32, 4.02, 8.34], [-2.32, 6.7, 9.28], [0.0, 5.36, 10.27], [6.96, 4.02, 11.15], [-2.32, 6.7, 12.11], [0.0, 5.36, 13.06], [6.96, 4.01, 14.0], [-2.28, 6.68, 14.98], [0.01, 5.33, 15.87], [-2.32, 4.04, 16.73], [-2.22, 6.65, 17.8], [0.13, 5.27, 18.65], [4.64, 2.68, 6.59], [6.96, 1.34, 7.51], [0.0, 8.04, 8.34], [4.64, 2.68, 9.28], [6.96, 1.34, 10.27], [0.0, 8.04, 11.15], [4.64, 2.68, 12.11], [6.96, 1.34, 13.06], [4.65, -0.0, 14.02], [4.64, 2.69, 15.02], [6.93, 1.33, 15.88], [4.62, 0.03, 16.8], [4.69, 2.82, 17.84], [6.84, 1.09, 18.63], [2.32, 6.7, 6.59], [4.64, 5.36, 7.51], [2.32, 4.02, 8.34], [2.32, 6.7, 9.28], [4.64, 5.36, 10.27], [2.32, 4.02, 11.15], [2.32, 6.7, 12.11], [4.64, 5.36, 13.06], [2.32, 4.02, 14.02], [2.34, 6.69, 14.94], [4.66, 5.37, 15.87], [2.32, 3.97, 16.8], [2.29, 6.64, 17.7], [4.58, 5.58, 18.6], [7.48, 2.23, 29.36], [0.21, 1.83, 26.61], [2.19, 1.47, 23.43], [1.75, 3.5, 20.42], [4.17, 1.08, 29.36], [6.18, 0.68, 26.61], [8.2, 0.33, 23.77], [7.56, 2.4, 20.99], [2.18, 6.82, 29.36], [4.19, 6.42, 26.61], [-3.11, 6.15, 23.7], [-4.11, 8.04, 20.27], [-3.79, 7.97, 29.36], [-1.78, 7.57, 26.61], [0.18, 7.22, 23.84], [4.31, 0.87, 20.51], [-1.14, 5.67, 29.36], [0.87, 5.27, 26.61], [2.84, 4.88, 23.83], [2.17, 6.81, 21.02], [1.51, 3.38, 29.36], [3.52, 2.98, 26.61], [5.47, 2.58, 23.76], [4.86, 4.38, 21.09], [4.83, 4.52, 29.36], [6.84, 4.12, 26.61], [-0.38, 3.74, 23.73], [-1.29, 5.74, 21.04]], "largest_force_eV_per_A": 0.069}, "run_times": ["structure search with the learned potential PET-MAD and D3 (84 atoms): 108 s on 16 vCPUs (AMD EPYC).", "r²SCAN+rVV10 relaxation of a slab in our DFT code, 2 runs (28 to 84 atoms): 325 to 1,991 s each on 16 vCPUs (Intel Xeon).", "r²SCAN+rVV10 single point of a slab in our DFT code, 2 runs (28 to 84 atoms): 119 to 948 s each on 16 vCPUs (Intel Xeon).", "r²SCAN+rVV10 relaxation of a slab in our DFT code, 4 runs (56 to 84 atoms): 88 to 704 s each on 16 vCPUs (Intel Xeon).", "r²SCAN+rVV10 single point of a slab in our DFT code, 3 runs (56 to 84 atoms): 137 to 232 s each on 16 vCPUs (Intel Xeon)."]}